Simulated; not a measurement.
{"formula": "BAs", "space_group": "F-43m", "property": "relaxed structure and ground state", "method": {"name": "r²SCAN", "program": "ABINIT 10.8.3", "in_general": "The crystal is relaxed with density functional theory in ABINIT, a plane-wave PAW code, using r²SCAN, a meta-GGA functional, with spin. DFT starts from a learned potential's guess (PET-MAD or PET-OMat) where that lies near the starting structure, and from the starting structure too where the guess goes far. A few collinear magnetic orders are tried wherever a moment survives, and the relaxation keeps the starting symmetry unless such an order lowers it. All this is at 0 K, for perfectly ordered crystals, without zero-point energy, spin–orbit coupling, a Hubbard U or long-range dispersion forces. ABINIT's PAW files are the JTH set, which was made with PBE."}, "structure": {"cell": {"a": 4.786}, "sites": [["B", "4a", 0, 0, 0], ["As", "4c", 0.25, 0.25, 0.25]], "relaxed_in": "r²SCAN", "starting_structure": "a measured one from the Crystallography Open Database", "before_relaxation": {"space_group": "F-43m", "cell": {"a": 4.777}, "sites": [["B", "4a", 0, 0, 0], ["As", "4c", 0.25, 0.25, 0.25]]}}, "values": {"volume_Å3_per_atom": 13.7, "density_g_per_cm3": 5.2, "formation_energy_eV_per_atom": -0.104, "band_gap_eV": 1.37, "least_direct_gap_eV": 3.42, "magnetic_order": "none"}, "measured": ["Measured at an unlisted temperature: a = 4.777 Å (Wyckoff, Crystal Structures, volume 1, 1963; COD 9008833). The relaxed volume is 0.6% larger."], "notes_on_the_results": {"notes": ["Relaxed BAs: space group F-43m, 2 atoms in the primitive cell, 13.70 Å³ per atom, 5.20 g/cm³", "Neighbours: B has 4 As at 2.07 Å. As has 4 B at 2.07 Å.", "Formation energy: −0.104 eV per atom, from α-rhombohedral B (space group R-3m) and black As (space group Cmce, not its usual form).", "Magnetism: no moments survive from a start with parallel spins.", "Band gap (r²SCAN): 1.37 eV, indirect, from Γ to a point near k = (0.78, 0, 0). The least direct gap is 3.42 eV, at Γ. Here k is in the reciprocal axes of the conventional cell."]}, "run_times": {"this_calculation": ["ABINIT, r²SCAN single point, 2 runs (2 atoms): 19 s (9×9×9 k-mesh) and 25 s (6×6×6 k-mesh, spin-polarised, light settings) on 16 vCPUs (AMD EPYC).", "The learned potential PET-OMat, finite-difference Hessian to precondition DFT's relaxation (2 atoms): 7 s on 4 vCPUs (AMD EPYC).", "ABINIT, r²SCAN relaxation (2 atoms, 6×6×6 k-mesh, 2 steps): 28 s on 16 vCPUs (AMD EPYC).", "ABINIT, r²SCAN single point with band energies (2 atoms, 7×7×7 k-mesh, bands at 81 k-points): 27 s on 16 vCPUs (AMD EPYC).", "Together these used 27 vCPU-minutes."]}}